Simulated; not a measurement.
{"formula": "Y2ReO5", "space_group": "I4/m", "property": "magnetic ground state among collinear orders", "method": {"name": "r²SCAN", "program": "dft", "known_error": "On insulators without a U in our tests, it told rightly whether a magnet has a net moment or is an antiferromagnet in 124 of 135, missed measured ordered moments by 0.4 μB on average, and gave an order to 9 of 22 that really have none. Its competing phases and elements may have used any of our builds. Put on one zero, their energies agreed within 0.13 meV per atom in nine of ten, but about one magnetic run in fifty ended in another state."}, "notes": ["The values leave out spin–orbit coupling.", "The gap in r²SCAN is typically 20 to 30% too narrow, by our tests.", "With spin–orbit coupling a gap in r²SCAN is usually too narrow, so it needn't be nearer the real one than the gap without."], "caution": "Some of these results are doubtful; see the notes after them.", "values": {"magnetic_order": "none", "kind_of_order_is_decided_in_this_method": true, "net_moment_μB_per_formula_unit": 0.0}, "structure": {"cell": {"a": 8.573, "c": 5.699}, "sites": [["Y", "8h", 0.1023, 0.3218, 0], ["Re", "4e", 0, 0, 0.306], ["O", "4d", 0, 0.5, 0.25], ["O", "16i", 0.0991, 0.8051, 0.2397]], "relaxed_in": "r²SCAN", "starting_structure": "a calculated one from the Open Quantum Materials Database"}, "ground_state": {"method": "r²SCAN", "program": "dft", "energy_above_hull_meV_per_atom": 13}, "notes_on_the_results": {"notes": ["Another structure of this formula, one from the Materials Project in space group P4/n, lies 9 meV per atom below the crystal.", "No moments survive from a start with parallel spins."]}}